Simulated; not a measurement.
{"material": "amorphous SiO₂/largely crystalline HfO₂ with an oxide layer of 75% P and 25% Nb", "family": "dipole layers between amorphous silica and largely crystalline hafnia", "design": {"dopant": "Nb", "codopant": "P", "share": 75}, "added_cations_1e14_per_cm2": {"Nb": 1.81, "P": 5.44}, "method": "Learned potentials made this structure. NEP89 quenched the two films, and PET-MAD relaxed them, and then, with every mass set to 25 u, melted the middle of the stack at 5000 K, held it at 3200 K for 4.5 ps, cooled it to 1400 K in 9 ps and then to 100 K, and relaxed it. r²SCAN at 500 eV (PAW, Γ point, dipole correction) then relaxed it for up to 12 steps, towards 0.12 eV/Å. Atoms tagged 0 stayed where the potentials put them, and those tagged 2 moved as one body. The undoped stacks' and crystalline oxides' values were calculated beforehand in the DFT code, with the same PAW files. A threshold shift is the vacuum step of a blank, which is the same stack with a layer of HfO₂, less this stack's. Each film's order is measured by the strongest Bragg peak of its outermost 12 cations, which is 1 in a perfect crystal. With only that many atoms, even a glass has a sizeable peak by chance. They are mostly atoms that are held during the melt, so either film can be less ordered nearer the layer. A cell counts only if a chain of bonds to oxygen joins the silica to the hafnia. By our own rule, a bond is within 1.25 times the sum of two covalent radii, or 3.1 Å for Ag, Cd, Hg, Tl, Pb, Bi and Po. This test wasn't applied to the blank's cells, or to those of the check against measurements. In trials with P alone, no chain of bonds joined the silica to the hafnia in 3 of 16 cells. The shift of such a cell is that of two separate faces with the oxide between them, and not of a bonded gate stack.", "check_against_measurements": "This method missed its check: for six elements, differences between mean shifts were 0.32 V off, where 0.25 was allowed and predicting no change gives 0.44. That supports a large change's direction, and not its size. The other quantities are unchecked. No measured shift was compared for Nb. No measured shift was compared for P.", "limits": "There is no silicon channel, gate metal or fixed charge, and the layer was put at the interface by hand. The potentials have no explicit long-range electrostatics. PET-MAD's energies favour large dipoles more than r²SCAN's do, so it probably exaggerates differences between layers. The slab's free faces can set its gap. The melt's height is fixed by an assumed volume for each oxide, which the added thickness mostly repeats.", "zero_of_the_shifts": "The blank only adds HfO₂ to HfO₂, which should shift nothing, yet its vacuum step lies 0.26 ± 0.05 V from that of the stack with no layer, for an unknown cause. So the zero of these shifts is unsure by about that much, and those from the blank were mostly more negative than the measured ones.", "threshold_shift_of_all_cells_V": {"mean": -0.595, "standard_error": 0.086, "cells": 114, "mean_from_the_stack_with_no_layer": -0.318}, "r2SCAN": {"vacuum_step_hafnia_less_silica_eV": -0.307, "slab_gap_eV": 3.283, "highest_filled_state_shares": {"O": 0.95, "Si": 0.0, "Hf": 0.01, "P": 0.04, "Nb": 0.0}, "lowest_empty_state_shares": {"O": 0.32, "Si": 0.01, "Hf": 0.03, "P": 0.02, "Nb": 0.62}, "threshold_shift_V": -0.989, "largest_force_left_eV_per_angstrom": 0.072, "dopants": {"Nb": {"effective_coordination_number": 4.02, "oxygen_bond_angstrom": 1.876, "share_of_its_oxygens_on_Si": 0.11, "share_of_its_oxygens_on_Hf": 0.56}, "P": {"effective_coordination_number": 3.92, "oxygen_bond_angstrom": 1.539, "share_of_its_oxygens_on_Si": 0.12, "share_of_its_oxygens_on_Hf": 0.67}}, "strongest_Bragg_peak_of_the_outermost": {"Hf": 1.0, "Si": 0.58}, "fewest_bonds_to_cut_to_part_the_films": 5, "Si_O_Si_bridges": 46, "oxygens_on_one_Si": 4, "O_O_bonds": 0}, "structure_from_the_learned_potentials": {"cell_angstrom": [10.5, 10.5, 30.0], "elements": "O O Si O O O O Si O O O Si O O O Si O Si Si O O O O O O O Si O Si Si O O O Si O O Si O Si O Si O O O O Si O O Si O Si O O O O Si O O Si O O Si Si O O Si Si O Si Si O O O O Hf O O O O O O O O O Hf Hf O Hf Hf O O Hf O Hf O O O Hf O Hf Hf O O O O O O Hf Hf O O O Hf Hf O O Hf O Hf O O Hf O O O Hf O O O O Hf Hf O Hf O O O Hf O O O O Hf Hf P P O O Nb Nb P O O O O O O O O O O O P O O O P O O P O O", "tags": "1000100110000110010010110010011010101111100110011111001110000100111100112212111222122212111221121121212122212211121212112222122111122211211121211111111111111111111111111111", "positions_angstrom": [[6.369, 9.104, 9.828], [10.329, 9.98, 5.396], [3.38, 1.358, 6.099], [6.757, 5.049, 8.293], [0.604, 9.448, 9.99], [6.169, 8.656, 5.596], [4.841, 9.188, 7.778], [3.5, 9.444, 11.816], [7.787, 1.912, 14.727], [3.032, 5.545, 5.171], [8.821, 7.913, 5.472], [7.364, 7.682, 6.139], [7.902, 3.769, 6.324], [8.331, 7.614, 10.302], [3.183, 2.11, 10.33], [0.332, 0.782, 6.215], [10.494, 8.426, 7.504], [4.187, 2.068, 9.074], [10.331, 9.633, 8.594], [9.469, 2.91, 8.32], [8.956, 4.554, 10.391], [4.723, 3.605, 8.92], [6.403, 5.254, 10.756], [5.257, 0.874, 9.368], [10.488, 4.592, 6.616], [1.016, 7.548, 5.205], [10.091, 3.664, 9.644], [3.54, 8.05, 5.834], [9.413, 3.357, 6.76], [5.963, 8.804, 13.584], [10.098, 2.814, 13.352], [0.295, 0.471, 7.818], [0.173, 2.64, 10.741], [10.304, 8.426, 5.874], [4.687, 8.71, 12.615], [1.853, 0.997, 5.779], [0.577, 9.492, 11.618], [7.251, 8.39, 12.72], [3.496, 1.987, 11.918], [7.487, 3.758, 12.574], [0.576, 2.15, 12.243], [9.912, 2.078, 5.892], [6.963, 6.157, 5.836], [6.775, 2.826, 10.29], [0.794, 4.631, 9.091], [3.625, 4.202, 5.937], [1.872, 6.428, 7.337], [2.011, 8.882, 12.097], [7.718, 8.563, 9.149], [3.788, 9.351, 10.221], [6.138, 4.187, 9.529], [0.457, 0.515, 12.181], [3.558, 1.579, 7.706], [3.666, 2.724, 5.248], [5.008, 2.589, 12.244], [5.026, 9.769, 9.267], [3.595, 0.453, 12.359], [4.324, 0.111, 5.632], [2.386, 6.914, 5.853], [5.187, 4.408, 6.305], [7.48, 7.823, 7.739], [8.497, 7.741, 11.915], [4.714, 9.126, 6.177], [2.556, 3.998, 7.161], [9.87, 8.554, 12.173], [7.854, 4.976, 11.497], [6.61, 2.52, 11.9], [2.14, 2.583, 12.59], [6.7, 4.818, 6.682], [1.29, 4.928, 7.572], [8.446, 6.184, 12.367], [8.745, 9.79, 8.918], [6.363, 5.763, 24.765], [1.113, 8.517, 23.004], [5.676, 4.236, 16.572], [1.104, 5.789, 22.813], [9.99, 9.494, 21.145], [9.699, 4.202, 21.175], [8.06, 6.704, 19.365], [4.617, 8.519, 22.992], [4.615, 0.544, 22.807], [6.363, 0.513, 24.76], [3.631, 8.202, 16.605], [2.86, 5.764, 24.758], [9.865, 9.637, 23.302], [8.111, 1.8, 24.397], [2.372, 2.072, 20.972], [8.112, 7.049, 24.394], [1.206, 0.548, 20.569], [6.088, 0.705, 17.395], [0.993, 6.351, 19.08], [4.613, 1.802, 24.391], [4.611, 3.268, 23.002], [3.211, 2.634, 19.314], [6.842, 4.272, 20.944], [9.862, 8.202, 24.829], [1.524, 1.572, 18.55], [8.298, 2.604, 20.758], [6.36, 8.204, 24.816], [4.476, 7.837, 20.869], [4.612, 7.054, 24.386], [3.981, 0.712, 19.102], [6.36, 2.954, 24.826], [6.336, 9.074, 21.169], [1.108, 3.265, 23.001], [9.86, 5.76, 24.765], [8.119, 8.514, 23.004], [7.904, 7.682, 17.624], [9.858, 4.384, 23.294], [9.859, 2.952, 24.822], [7.612, 9.242, 19.013], [1.447, 9.358, 19.161], [8.318, 8.336, 20.721], [2.859, 4.385, 23.294], [9.891, 1.488, 20.096], [2.866, 8.204, 24.815], [2.97, 9.784, 17.865], [9.866, 0.511, 24.773], [9.626, 5.356, 19.585], [9.619, 5.458, 14.675], [2.86, 2.953, 24.821], [2.866, 9.636, 23.29], [8.118, 0.538, 22.816], [4.614, 5.789, 22.809], [9.894, 6.996, 20.908], [1.111, 1.8, 24.393], [2.867, 0.512, 24.758], [9.39, 6.224, 17.1], [4.68, 5.908, 16.031], [4.44, 8.828, 19.16], [10.139, 2.268, 18.111], [6.363, 4.385, 23.296], [8.109, 3.261, 23.002], [1.11, 7.051, 24.393], [6.783, 1.42, 20.288], [8.628, 3.453, 18.958], [8.11, 5.788, 22.812], [1.204, 7.906, 20.662], [5.494, 6.24, 20.224], [2.63, 9.502, 21.265], [1.108, 0.542, 22.812], [9.581, 0.806, 16.889], [6.369, 9.637, 23.291], [5.941, 10.438, 19.368], [4.865, 7.43, 16.206], [7.704, 0.634, 13.933], [5.945, 7.643, 17.256], [5.444, 7.928, 14.844], [8.96, 3.596, 14.792], [10.189, 9.737, 16.037], [9.439, 6.682, 15.591], [4.564, 3.848, 20.266], [0.449, 4.204, 18.369], [1.666, 5.753, 16.652], [1.436, 9.909, 16.387], [8.924, 10.283, 14.225], [3.788, 0.6, 16.414], [5.407, 2.4, 15.523], [9.925, 3.188, 16.189], [4.563, 2.732, 17.631], [7.375, 4.323, 15.663], [6.397, 10.287, 14.215], [4.966, 1.508, 16.696], [2.828, 4.582, 18.592], [2.819, 6.876, 20.945], [7.392, 1.134, 12.421], [5.74, 4.753, 19.96], [9.551, 8.804, 17.444], [8.028, 7.338, 15.528], [1.591, 5.283, 18.033], [10.421, 7.786, 15.194], [6.174, 4.665, 18.475]]}, "structure_after_r2SCAN": {"cell_angstrom": [10.5, 10.5, 30.0], "elements": "O O Si O O O O Si O O O Si O O O Si O Si Si O O O O O O O Si O Si Si O O O Si O O Si O Si O Si O O O O Si O O Si O Si O O O O Si O O Si O O Si Si O O Si Si O Si Si O O O O Hf O O O O O O O O O Hf Hf O Hf Hf O O Hf O Hf O O O Hf O Hf Hf O O O O O O Hf Hf O O O Hf Hf O O Hf O Hf O O Hf O O O Hf O O O O Hf Hf O Hf O O O Hf O O O O Hf Hf P P O O Nb Nb P O O O O O O O O O O O P O O O P O O P O O", "tags": "1000100110000110010010110010011010101111100110011111001110000100111100112212111222122212111221121121212122212211121212112222122111122211211121211111111111111111111111111111", "positions_angstrom": [[6.376, 9.09, 9.825], [10.329, 9.98, 5.396], [3.38, 1.358, 6.099], [6.757, 5.049, 8.293], [0.637, 9.412, 9.956], [6.169, 8.656, 5.596], [4.841, 9.188, 7.778], [3.509, 9.417, 11.773], [7.751, 1.804, 14.632], [3.032, 5.545, 5.171], [8.821, 7.913, 5.472], [7.364, 7.682, 6.139], [7.902, 3.769, 6.324], [8.363, 7.564, 10.239], [3.199, 2.058, 10.318], [0.332, 0.782, 6.215], [10.494, 8.426, 7.504], [4.205, 2.058, 9.069], [10.331, 9.633, 8.594], [9.469, 2.91, 8.32], [8.979, 4.499, 10.397], [4.723, 3.605, 8.92], [6.414, 5.231, 10.753], [5.298, 0.876, 9.33], [10.488, 4.592, 6.616], [1.016, 7.548, 5.205], [10.118, 3.636, 9.638], [3.54, 8.05, 5.834], [9.413, 3.357, 6.76], [5.973, 8.71, 13.47], [10.063, 2.73, 13.242], [0.295, 0.471, 7.818], [0.231, 2.581, 10.677], [10.304, 8.426, 5.874], [4.704, 8.639, 12.496], [1.853, 0.997, 5.779], [0.607, 9.436, 11.582], [7.264, 8.342, 12.598], [3.504, 1.945, 11.91], [7.488, 3.706, 12.546], [0.595, 2.089, 12.188], [9.912, 2.078, 5.892], [6.963, 6.157, 5.836], [6.786, 2.811, 10.25], [0.801, 4.63, 9.087], [3.625, 4.202, 5.937], [1.872, 6.428, 7.337], [2.036, 8.827, 12.059], [7.727, 8.558, 9.146], [3.774, 9.385, 10.172], [6.142, 4.177, 9.523], [0.49, 0.457, 12.133], [3.558, 1.579, 7.706], [3.666, 2.724, 5.248], [5.011, 2.57, 12.203], [5.044, 9.773, 9.257], [3.623, 0.412, 12.35], [4.324, 0.111, 5.632], [2.386, 6.914, 5.853], [5.187, 4.408, 6.305], [7.48, 7.823, 7.739], [8.532, 7.688, 11.852], [4.714, 9.126, 6.177], [2.556, 3.998, 7.161], [9.906, 8.486, 12.11], [7.866, 4.931, 11.483], [6.606, 2.477, 11.853], [2.144, 2.534, 12.571], [6.7, 4.818, 6.682], [1.29, 4.928, 7.572], [8.469, 6.144, 12.325], [8.748, 9.792, 8.926], [6.319, 5.658, 24.536], [1.069, 8.412, 22.776], [5.605, 4.106, 16.387], [1.061, 5.685, 22.584], [9.944, 9.363, 20.911], [9.658, 4.09, 20.951], [8.021, 6.568, 19.161], [4.573, 8.414, 22.764], [4.572, 0.439, 22.579], [6.319, 0.408, 24.532], [3.618, 8.064, 16.386], [2.817, 5.66, 24.53], [9.822, 9.532, 23.073], [8.067, 1.695, 24.169], [2.355, 1.95, 20.759], [8.068, 6.944, 24.166], [1.181, 0.428, 20.358], [6.067, 0.509, 17.154], [0.999, 6.196, 18.857], [4.569, 1.697, 24.162], [4.568, 3.163, 22.773], [3.194, 2.498, 19.104], [6.781, 4.146, 20.725], [9.819, 8.097, 24.601], [1.504, 1.445, 18.349], [8.255, 2.492, 20.552], [6.317, 8.1, 24.588], [4.431, 7.728, 20.666], [4.569, 6.949, 24.157], [3.956, 0.571, 18.908], [6.317, 2.849, 24.597], [6.292, 8.984, 20.944], [1.065, 3.16, 22.773], [9.816, 5.655, 24.536], [8.075, 8.409, 22.776], [7.873, 7.557, 17.439], [9.814, 4.279, 23.066], [9.816, 2.847, 24.594], [7.574, 9.098, 18.802], [1.429, 9.23, 18.942], [8.29, 8.195, 20.517], [2.815, 4.28, 23.066], [9.865, 1.379, 19.915], [2.822, 8.099, 24.587], [2.957, 9.639, 17.671], [9.822, 0.407, 24.545], [9.6, 5.231, 19.354], [9.604, 5.34, 14.518], [2.816, 2.848, 24.593], [2.822, 9.532, 23.062], [8.074, 0.433, 22.588], [4.57, 5.684, 22.58], [9.872, 6.869, 20.665], [1.067, 1.696, 24.165], [2.823, 0.408, 24.53], [9.367, 6.097, 16.927], [4.603, 5.751, 15.785], [4.422, 8.689, 18.938], [10.119, 2.129, 17.936], [6.319, 4.281, 23.067], [8.065, 3.156, 22.773], [1.066, 6.946, 24.165], [6.741, 1.311, 20.06], [8.586, 3.323, 18.748], [8.066, 5.684, 22.584], [1.179, 7.768, 20.441], [5.481, 6.149, 20.036], [2.6, 9.371, 21.037], [1.064, 0.437, 22.584], [9.577, 0.675, 16.699], [6.325, 9.532, 23.062], [5.914, 10.307, 19.175], [4.836, 7.26, 16.014], [7.681, 0.544, 13.819], [5.911, 7.407, 17.078], [5.47, 7.776, 14.681], [8.92, 3.502, 14.674], [10.181, 9.597, 15.863], [9.448, 6.57, 15.429], [4.478, 3.793, 20.062], [0.423, 4.059, 18.169], [1.592, 5.61, 16.41], [1.425, 9.768, 16.196], [8.899, 10.186, 14.05], [3.745, 0.489, 16.22], [5.345, 2.274, 15.332], [9.909, 3.065, 16.039], [4.627, 2.557, 17.492], [7.335, 4.217, 15.556], [6.379, 10.192, 14.11], [4.952, 1.354, 16.504], [2.812, 4.406, 18.268], [2.792, 6.742, 20.719], [7.362, 1.068, 12.316], [5.683, 4.66, 19.757], [9.548, 8.671, 17.276], [8.049, 7.252, 15.34], [1.556, 5.13, 17.788], [10.442, 7.653, 15.019], [6.108, 4.573, 18.272]]}, "notes_on_the_results": {"note": "This is one small cell. Its step scatters from cell to cell by 0.6 to 1.2 V, depending on the layer, so only the mean of many is a prediction. A state's shares are as the DFT code divides it among the atoms, and another division would give other shares. In 30 of the 114 cells in the mean, cutting 3 bonds or fewer would part the two films. The other 84 have a mean shift of −0.62 ± 0.10 V."}, "run_times": ["melt and quench of 2 cells with the learned potential PET-MAD, 64 runs (172 atoms): 2,128 to 6,033 s each on 4 vCPUs (AMD EPYC, Intel Xeon).", "r²SCAN relaxation, 127 runs (172 atoms): 105 to 955 s each on 16 vCPUs (AMD EPYC, Intel Xeon).", "HSE06 single point, 3 runs (172 atoms): 422 to 523 s each on 16 vCPUs (AMD EPYC, Intel Xeon)."]}